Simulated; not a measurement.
{"formula": "Zn2SiO4", "space_group": "Pnma", "property": "vacancy", "of": {"defect": "Zn vacancy", "charge": 0}, "method": {"name": "r²SCAN supercell, relaxed in a fixed cell", "program": "dft", "known_error": "In 25 pure metals the vacancy's energy was 0.3 eV from the measured one on average and up to 1.1 eV off, and five vacancies other than O's in compounds with a gap were 0.2 to 1.1 eV too low; no alloy or metallic compound was checked, and of magnetic compounds only two oxides, whose O vacancies were 0.3 and 0.9 eV too high."}, "notes": ["It is in a supercell of 112 atoms that repeats every 12.1 Å.", "In the compound the chemical potential of Zn is at most its element's, and wherever it is lower, the vacancy costs less by as much.", "Only the neutral defect was calculated, though in a crystal with a gap a charged one may cost less.", "The remaining notes are on the crystal's structure and ground state.", "The measured crystal that matches it was made under high pressure, and may be only metastable at normal pressure.", "A real form can lie above another if it is made at high pressure or temperature. DFT can also misrank two forms, as r²SCAN puts rutile above anatase, and hcp Co above bcc.", "The gap in r²SCAN is typically 20 to 30% too narrow, by our tests."], "caution": "Some of these results are doubtful; see the notes after them.", "values": {"formation_energy_with_its_atom_put_in_its_element_eV": 7.23, "the_same_with_no_atom_moved_eV": 7.63, "element_as": "hcp Zn (space group P6_3/mmc)", "change_of_net_moment_muB": 2.0}, "structure": {"cell": {"a": 10.279, "b": 6.657, "c": 5.064}, "sites": [["Zn", "8d", 0.156, 0.0004, 0.1755], ["Si", "4c", 0.4079, 0.25, 0.1767], ["O", "4c", 0.0606, 0.25, 0.2383], ["O", "4c", 0.3878, 0.25, 0.8567], ["O", "8d", 0.1629, 0.5497, 0.795]], "relaxed_in": "r²SCAN", "starting_structure": "a measured one from the Crystallography Open Database"}, "ground_state": {"method": "r²SCAN", "program": "dft", "energy_above_hull_meV_per_atom": 14, "magnetic_order": "none"}, "notes_on_the_results": {"notes": ["Relaxing moves the nearest atoms: 4 O by 0.08 to 0.30 Å outwards.", "The crystal's gap in r²SCAN is 3.37 eV, and the vacancy leaves 2.0 empty states about 0.1 eV above the valence band.", "Many real oxides, nitrides and halides trap a hole on one or two anions beside a cation's vacancy, and a functional without exact exchange tends to spread it. So such a vacancy's empty levels may lie much deeper in the gap, and nothing here shows that it is a shallow acceptor.", "A learned potential (PET-OMat) gave DFT its first guess, and found no other low minimum by pushing the atoms around this vacancy. From the undistorted crystal, DFT reached the same energy. Four further starting structures for DFT had a new bond between two of the vacancy's anions. Those gave no clearly lower form.", "The remaining notes are on the crystal's structure and ground state.", "The crystal lies 14 meV per atom above another structure of this formula, a measured one (COD 9007627) in space group R-3."]}, "run_times": {"this_property": ["The learned potential PET-OMat, relaxations of a supercell with a vacancy (111 atoms, 1 defect position): 93 s on 16 vCPUs (Intel Xeon).", "r²SCAN relaxation in a fixed cell, 13 runs (4 k-points): from 34 s (112 atoms, 5 steps) to 2.1 min (111 atoms, spin-polarised, 6 steps) on 16 vCPUs (AMD EPYC), summing to 18 min.", "r²SCAN single point, 26 runs (111 atoms, spin-polarised): from 46 s (4 k-points) to 4.1 min (16 k-points) on 16 vCPUs (AMD EPYC), summing to 32 min.", "r²SCAN single point, 2 runs (28 atoms): 10 s (16 k-points) and 17 s (64 k-points) on 4 vCPUs (AMD EPYC).", "Together these used 14 vCPU-hours.", "Its runs, timed or not, include those on the perfect crystal, but not any shared ones behind its element's energy."]}}